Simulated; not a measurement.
{"formula": "Ti3Nb2In3", "space_group": "Immm", "property": "magnetic moments under pressure", "method": {"name": "r²SCAN, from cells of slightly less and more volume with the shape and atoms relaxed, at 0 K", "program": "dft", "known_error": "In our tests of r²SCAN on three strongly magnetic metals, the net moment's fall with pressure was within 12% of the measured one in two of them, but three times too small in YFe₂, and in 29 crystals whose d ln m/d ln V was 1 or more, another meta-GGA found no magnetic order in half, and typically differed by a factor of two in the rest."}, "notes": ["The remaining notes are on the crystal's structure and ground state.", "r²SCAN can give a metal moments that are too large, or that the real one lacks, and can choose the wrong order."], "caution": "Some of these results are doubtful; see the notes after them.", "values": {"log_moment_slope_with_log_volume": 1.55, "hydrostatic_bulk_modulus_GPa": 115}, "structure": {"cell": {"a": 3.934, "b": 4.367, "c": 17.676}, "sites": [["Ti", "2a", 0, 0, 0], ["Ti", "4j", 0.5, 0, 0.1231], ["Nb", "4i", 0, 0, 0.2437], ["In", "2c", 0.5, 0.5, 0], ["In", "4j", 0.5, 0, 0.3708]], "relaxed_in": "r²SCAN", "starting_structure": "a calculated one from the Alexandria database"}, "ground_state": {"method": "r²SCAN", "program": "dft", "energy_above_hull_meV_per_atom": 37, "magnetic_order": "antiferromagnetic"}, "notes_on_the_results": {"notes": ["With 2% less and more volume (steps of 0.02 in ln V), and the shape and atoms relaxed, in the same magnetic order, the pressure changes by +2.40 and −2.20 GPa, which is a bulk modulus of 115 GPa. Each 1% of volume changes a by 0.30%, b by 0.36% and c by 0.34%.", "The integral of the spin density's size, which is 0.50 μB per atom, changes by −3.12% when squeezed and by +3.09% when stretched, so d ln m/d ln V is 1.55.", "Its elastic constants didn't settle whether the structure is mechanically stable, and these results are for it with its symmetry kept."]}, "run_times": {"this_property": ["r²SCAN relaxation in a fixed cell, 9 runs (16 atoms, 360 k-points, spin-polarised): from 38 s (3 steps) to 2.2 min (4 steps) on 16 vCPUs, summing to 11 min."]}}